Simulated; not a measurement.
{"formula": "TcOF2", "space_group": "Pnna", "property": "band gap", "method": {"name": "HSE06, without phonons or spin–orbit coupling", "program": "dft", "known_error": "In our one test on a magnet of a 4d or 5d metal HSE06's gap was about 2 eV wider than the measured one, and in 44 magnetic insulators of 3d metals it missed by 0.7 eV on average."}, "notes": ["Excitations within a partly filled d shell can absorb light far below this gap.", "Coordinates of k are in the reciprocal axes of the conventional cell.", "The remaining notes are on the crystal's structure and ground state.", "r²SCAN can choose the wrong magnetic order, or give one to a crystal that really has none."], "caution": "The crystal's structure or ground state is in some doubt; see the notes after the results.", "values": {"band_gap_eV": 2.56, "gap_type": "direct", "valence_top_at": "zone-boundary point k = (0.5, 0.5, 0.5)", "conduction_bottom_at": "zone-boundary point k = (0.5, 0.5, 0.5)", "least_direct_gap_eV": 2.56}, "structure": {"cell": {"a": 5.384, "b": 4.898, "c": 8.553}, "sites": [["Tc", "4c", 0.25, 0, 0.1053], ["O", "4d", 0.1375, 0.25, 0.25], ["F", "8e", 0.0696, 0.2053, 0.9222]], "relaxed_in": "r²SCAN", "starting_structure": "a calculated one from the Alexandria database"}, "ground_state": {"method": "r²SCAN", "program": "dft", "energy_above_hull_meV_per_atom": 76, "band_gap_eV": 1.23, "magnetic_order": "antiferromagnetic"}, "notes_on_the_results": {"notes": ["The remaining notes are on the crystal's structure and ground state.", "The crystal lies 76 meV per atom above another structure of this formula, one from our own calculations in space group Cc."]}, "run_times": {"this_property": ["HSE06 single point with band energies (16 atoms, 32 k-points, bands at 2 k-points, spin-polarised): 81 s on 16 vCPUs (Intel Xeon)."]}}